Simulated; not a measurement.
{"formula": "Ba3Mo2O9", "space_group": "R-3c", "property": "dielectric response", "method": {"name": "r²SCAN perturbation theory, at 0 K", "program": "dft", "known_error": "In our tests against measurements, in r²SCAN, electronic permittivities under 5, in transition metals' compounds, were typically 10% off (4 crystals), and static ones under 20 were 4% off (85, mostly measured at room temperature)."}, "notes": ["The indices and the reflectance, at normal incidence, hold well below the gap and above the vibrations, and the polarisability is by Clausius and Mossotti's relation. A single permittivity is a mean over directions, and the single index and the reflectance follow from the mean electronic permittivity. The principal indices are listed lowest first, and the birefringence is their spread.", "Tensors have x along a and y in the plane of a and b, and a Born tensor is that of the atom at its site's listed position, with a row for each direction of the field. An element's sites are numbered in the structure's order.", "The listed frequencies are harmonic, at Γ and transverse, with each degenerate set given once. Stability away from Γ wasn't calculated.", "The remaining notes are on the crystal's structure and ground state.", "In a wide-gap oxide of Ti, V, Nb, Ta, Mo or W, the gap in r²SCAN is typically 0 to 15% below the measured edge of absorption, by our tests."], "caution": "Some of these results are doubtful; see the notes after them.", "structure": {"cell": {"a": 10.131, "c": 13.934}, "sites": [["Ba", "18e", 0.327, 0, 0.25], ["Mo", "12c", 0, 0, 0.1441], ["O", "18e", 0.8537, 0, 0.25], ["O", "36f", 0.0004, 0.161, 0.4102]], "relaxed_in": "r²SCAN", "starting_structure": "a calculated one from the Alexandria database"}, "values": {"static_permittivity": 17.7, "electronic_permittivity": 4.13, "ionic_permittivity": 13.5, "refractive_index": 2.03, "principal_refractive_indices": [2.022, 2.037, 2.037], "birefringence": 0.015, "reflectance_below_the_gap": 0.116, "electronic_polarisability_Å3_per_formula_unit": 25.2, "static_permittivity_tensor": [[18.2, 0, 0], [0, 18.2, 0], [0, 0, 16.6]], "electronic_permittivity_tensor": [[4.15, 0, 0], [0, 4.15, 0], [0, 0, 4.09]], "born_charges_e": [{"site": "Ba", "mean": 2.95, "tensor": [[3.27, 0, 0], [0, 3.0, -0.05], [0, -0.33, 2.59]]}, {"site": "Mo", "mean": 5.0, "tensor": [[4.84, 0.04, 0], [-0.04, 4.84, 0], [0, 0, 5.32]]}, {"site": "O1", "mean": -2.27, "tensor": [[-2.68, 0, 0], [0, -1.53, 0.04], [0, 0.04, -2.61]]}, {"site": "O2", "mean": -2.01, "tensor": [[-1.68, 0.79, 0.34], [0.71, -2.58, -0.54], [0.6, -1.02, -1.76]]}], "infrared_active_frequencies_cm-1": [53, 73, 74, 93, 121, 123, 144, 158, 221, 249, 324, 326, 336, 377, 472, 478, 503, 749, 783, 799], "permittivity_that_each_adds": [0.01, 1.27, 0.08, 1.52, 7.12, 0.55, 0.01, 0.0, 0.0, 0.06, 0.0, 0.69, 0.2, 0.74, 0.01, 0.0, 0.62, 0.53, 0.06, 0.07], "other_optical_frequencies_cm-1": [56, 64, 71, 75, 90, 107, 108, 112, 117, 127, 143, 171, 187, 218, 228, 250, 252, 270, 306, 315, 352, 383, 387, 404, 467, 487, 527, 550, 562, 734, 772, 803, 837, 844], "highest_polar_longitudinal_frequency_cm-1": 843}, "ground_state": {"method": "r²SCAN", "program": "dft", "energy_above_hull_meV_per_atom": 8, "magnetic_order": "none"}, "notes_on_the_results": {"notes": ["The k-mesh may be coarse for the vibrations. It wasn't refined further, since a small error in their forces would change the static permittivity by under 4%.", "Of the 13.5 that the ions add to the mean permittivity, 7.12 comes from the vibration at 121 cm⁻¹ (kinetic energy 44% Ba, 32% O and 24% Mo), 1.52 from that at 93 cm⁻¹ (79% Ba and 11% Mo) and 1.27 from that at 73 cm⁻¹ (64% Ba, 26% Mo and 10% O). The polar vibrations' mean frequency, weighted by what each adds and taken over inverse squares, is 118 cm⁻¹.", "The lowest optical vibration's kinetic energy is 50% Ba, 32% Mo and 18% O, and the highest one's 95% O.", "The structure's symmetry forbids piezoelectricity."]}, "run_times": {"this_property": ["r²SCAN DFPT Γ-point phonons, permittivity and Born charges with their ground state (28 atoms, 3×3×3 k-mesh, 3×3×3 k-mesh for the density and further k-points of its own for the field's response): 59 s on 16 vCPUs (AMD EPYC)."]}}